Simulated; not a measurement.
{"formula": "AsPO5", "space_group": "P2_12_12_1", "property": "Seebeck coefficient against doping and temperature", "of": {"carriers": "electrons"}, "method": {"name": "Boltzmann equation at a constant relaxation time, on HSE06's bands with spin–orbit coupling, as our own script fitted them to its levels and r²SCAN's", "program": "The DFT code and BoltzTraP2 26.3.1", "known_error": "In our only tests with gaps over 1 eV in r²SCAN, on three oxides and TiCoSb, whose gaps reach 2.2 eV, it fell short of all 14 measured coefficients, typically by a third. Our checks add no k-points between the lines that a note describes, so a value can occasionally be off by several times what they show, above all where many bands cross near an edge, as in a supercell."}, "notes": ["Each mass is that of one parabolic band with as many electrons and the same conductivity or Seebeck coefficient.", "The values without an axis are for grains of all orientations side by side.", "While one sign of carrier conducts, the coefficient depends on how the relaxation time changes with energy, and not on its length. The second set of values has scattering in proportion to the density of states, which in doped crystals missed measurements by more, nearly always falling short, and sometimes had the wrong sign.", "The highest power factor is sought among the dopings of 10¹⁷ to 10²¹ per cm³ that give the coefficient the carriers' own sign, and leave the Fermi level within 0.5 eV of the gap.", "Doping only moves the Fermi level in the static crystal's bands, which is crude at 10²¹ per cm³. Phonon drag and polarons are left out, and whether the crystal can be so doped or so heated isn't calculated.", "The remaining notes are on the crystal's structure and ground state.", "The gap in r²SCAN is typically 20 to 30% too narrow, by our tests."], "caution": "Some of these results are doubtful; see the notes after them.", "structure": {"cell": {"a": 4.549, "b": 8.181, "c": 8.471}, "sites": [["As", "4a", 0.1229, 0.1501, 0.4017], ["P", "4a", 0.1121, 0.534, 0.7828], ["O", "4a", 0.0436, 0.5037, 0.9597], ["O", "4a", 0.0886, 0.82, 0.0394], ["O", "4a", 0.1571, 0.5964, 0.2465], ["O", "4a", 0.1636, 0.0206, 0.8216], ["O", "4a", 0.2136, 0.7117, 0.7521]], "relaxed_in": "r²SCAN", "starting_structure": "a measured one from the Crystallography Open Database"}, "values": {"net_doping_per_cm3": [1e+18, 1e+19, 1e+20, 1e+21], "seebeck_coefficient_microvolt_per_K": {"300 K": [-404, -214, -69, null], "600 K": [-495, -299, -125, null], "900 K": [-549, -352, -168, null]}, "seebeck_coefficient_with_scattering_by_density_of_states_microvolt_per_K": {"300 K": [-359, -172, -43, null], "600 K": [-446, -252, -85, null], "900 K": [-497, -300, -121, null]}, "seebeck_coefficient_by_axis_microvolt_per_K": {"a": {"300 K": [-405, -214, -68, null], "600 K": [-495, -299, -125, null], "900 K": [-549, -352, -168, null]}, "b": {"300 K": [-404, -214, -68, null], "600 K": [-494, -299, -124, null], "900 K": [-548, -351, -167, null]}, "c": {"300 K": [-404, -213, -69, null], "600 K": [-495, -299, -126, null], "900 K": [-549, -352, -168, null]}}, "conductivity_over_relaxation_time_1e18_per_ohm_m_s": {"300 K": [0.055, 0.55, 5.2, null], "600 K": [0.053, 0.53, 5.1, null], "900 K": [0.051, 0.51, 4.9, null]}, "conductivity_over_relaxation_time_by_axis_1e18_per_ohm_m_s": {"a": {"300 K": [0.063, 0.62, 5.9, null], "600 K": [0.06, 0.6, 5.8, null], "900 K": [0.058, 0.58, 5.6, null]}, "b": {"300 K": [0.048, 0.48, 4.6, null], "600 K": [0.046, 0.46, 4.4, null], "900 K": [0.045, 0.44, 4.3, null]}, "c": {"300 K": [0.055, 0.55, 5.2, null], "600 K": [0.053, 0.53, 5.1, null], "900 K": [0.051, 0.51, 4.9, null]}}, "fermi_level_above_the_conduction_band_bottom_eV": {"300 K": [-0.06, 0.01, 0.15, null], "600 K": [-0.17, -0.04, 0.13, null], "900 K": [-0.3, -0.12, 0.11, null]}, "conductivity_mass_in_electron_masses": {"300 K": [0.51, 0.51, 0.54, null], "600 K": [0.53, 0.53, 0.55, null], "900 K": [0.55, 0.55, 0.57, null]}, "seebeck_mass_in_electron_masses": {"300 K": [0.5, 0.5, 0.51, null], "600 K": [0.51, 0.51, 0.51, null], "900 K": [0.51, 0.51, 0.52, null]}, "highest_power_factor_over_relaxation_time_1e10_W_per_m_K2_s": {"300 K": 2.9, "600 K": 8.0, "900 K": 14}, "doping_at_that_power_factor_per_cm3": {"300 K": 3e+19, "600 K": 9e+19, "900 K": 2e+20}, "seebeck_coefficient_at_that_power_factor_microvolt_per_K": {"300 K": -133, "600 K": -135, "900 K": -137}, "gap_of_these_bands_eV": 4.54}, "ground_state": {"method": "r²SCAN", "program": "dft", "energy_above_hull_meV_per_atom": 0, "magnetic_order": "none"}, "notes_on_the_results": {"notes": ["The bands are r²SCAN's, corrected by a fit to HSE06's own levels at 38 k-points. Near the edges the fit misses a point that is left out of it by about 2 meV, on average.", "The bands have a gap of 4.54 eV, against a gap of 3.26 eV in r²SCAN with spin–orbit coupling.", "Within 0.3 eV of their bottom, the conduction bands have minima at Γ (one valley).", "The sums count the calculated bands' states within 1.2 eV of the band edges, with BoltzTraP2's limit on the Fermi function's argument (fd._FD_XMAX) set to 60. For the second set, our script finds the mean squared velocity at each energy in bins of 0.005 meV, on up to eight randomly shifted k-meshes.", "BoltzTraP2 interpolated the bands from 249 k-points that symmetry leaves distinct, and misses further points near the edges by about 1 meV. The crystal's lattice planes lie up to 8.5 Å apart, so each k-point near a band edge was put on a line of 16 across the zone, at right angles to those planes. As a check, the sums were repeated with lines of half as many, and with a Fourier series that is smoother from one line to the next, each time with other random shifts. That changes the given tables of Seebeck coefficients and conductivities by 5% or less, with a coefficient's size taken as at least 86 μV/K and at most 500.", "A null Seebeck coefficient at one doping is where the Fermi level would lie over 0.5 eV beyond the gap, which wasn't calculated.", "The remaining notes are on the crystal's structure and ground state.", "An estimate puts this formula's other structure higher. It rests on a stored DFT result in the DFT code's r²SCAN+rVV10, shifted by a fit to the scale of the DFT code's r²SCAN. Only the shift depends on a structure that a learned potential relaxed."]}, "run_times": {"this_property": ["r²SCAN+SOC single point with band energies, 4 runs (28 atoms, 45 k-points): from 24 s (bands at 8 k-points) to 63 s (bands at 63 k-points) on 16 vCPUs (AMD EPYC), summing to 2.6 min.", "Gaussian-process model of a hybrid's correction to the bands, 3 runs: 1 to 2 s each on 4 vCPUs (AMD EPYC), summing to 5 s.", "HSE06+SOC single point with band energies, 3 runs (28 atoms, 12 k-points, light settings): from 2.9 min to 3.2 min (both of those: bands at 9 k-points) on 32 vCPUs (AMD EPYC), summing to 9.1 min.", "r²SCAN+SOC single point with band energies, 3 runs (28 atoms, 45 k-points, bands at 59 k-points): 62 s to 2.1 min each on 16 vCPUs (Intel Xeon), summing to 4.6 min.", "BoltzTraP2, band interpolation and Boltzmann transport, 3 runs (28 atoms, 28 bands): from 29 s (159 irreducible k-points) to 35 s (249 irreducible k-points) on 4 vCPUs (Intel Xeon), summing to 93 s.", "BoltzTraP2, band interpolation and search for valleys (28 atoms, 28 bands, 78 irreducible k-points): 3 s on 4 vCPUs (Intel Xeon).", "Together these used 6.9 vCPU-hours."]}}